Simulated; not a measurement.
{"formula": "Rb4VBr6", "space_group": "R-3c", "property": "magnetic ground state among collinear orders", "method": {"name": "r²SCAN+U+rVV10 (U = 1 eV on V)", "program": "dft", "known_error": "On oxides and halides with a U in our tests, it told rightly whether a magnet has a net moment or is an antiferromagnet in 158 of 184, missed measured ordered moments by 0.3 μB on average, and gave an order to 10 of 11 that really have none. Its competing phases and elements may have used any of our builds. Put on one zero, their energies agreed within 0.13 meV per atom in nine of ten, but about one magnetic run in fifty ended in another state."}, "notes": ["The moments are spins alone, and a site's is that within a sphere whose radius is about 0.4 of its atom's shortest bond.", "In our tests on five chlorides and bromides, the gap in r²SCAN with a U was up to 1.5 eV too narrow."], "caution": "Some of these results are doubtful; see the notes after them.", "values": {"magnetic_order": "ferromagnetic", "kind_of_order_is_decided_in_this_method": false, "net_moment_μB_per_formula_unit": 3.0, "magnetisation_T": 0.092, "site_moments_μB": {"V": 2.62}, "list_of_orders": [{"order": "spins opposed in all of the V–V pairs at 7.86 Å", "energy_meV_per_magnetic_atom": -0.1}, {"order": "parallel spins", "energy_meV_per_magnetic_atom": 0}, {"order": "spins opposed in 1/3 of the V–V pairs at 7.86 Å", "energy_meV_per_magnetic_atom": 0.0}, {"order": "spins opposed in half of the V–V pairs at 7.86 Å", "energy_meV_per_magnetic_atom": 0.0}]}, "structure": {"cell": {"a": 12.788, "c": 16.127}, "sites": [["Rb", "6a", 0, 0, 0.25], ["Rb", "18e", 0.3728, 0, 0.25], ["V", "6b", 0, 0, 0], ["Br", "36f", 0.0272, 0.1846, 0.4036]], "relaxed_in": "r²SCAN+U+rVV10 (U = 1 eV on V)", "starting_structure": "a guess, made by putting other elements into another crystal's structure, and relaxing or resizing it with learned potentials"}, "ground_state": {"method": "r²SCAN+U+rVV10", "program": "dft", "energy_above_hull_meV_per_atom": 1}, "notes_on_the_results": {"notes": ["By their coarse meshes of k-points, the list's energies can be several meV off.", "The magnetic order is undecided, since the lowest states are too close to rank with confidence. One of them has opposed spins and no net moment, and the values are for another. The spins lie 7.9 Å or more apart and hardly couple, so they would be paramagnetic at all but the lowest temperatures.", "No state is clearly lower than this one, of those found from six collinear starts. The list's distances and energies, per V, are from rougher runs with fewer k-points, on the structure relaxed from parallel spins. With the full k-points, and relaxed only where that promised a gain, the best other state lies 0.1 meV per V lower. That is so slight that parallel spins are shown by convention. The gap depends on the order: in r²SCAN+U+rVV10 and on the same k-points, another state, with opposed spins and no net moment, has a gap that is 0.08 eV wider. The list leaves out further states, from +0.1 up."]}}